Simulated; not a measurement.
{"series": "A molecule breaks one of its bonds on a bare surface (the surface: bare Ru(10-10))", "what_changes": "the etchant", "about": "These values are gathered from the members' own records, and the series may have further members that aren't given here. A pair of members is compared in the methods that have both. The methods disagree on it if two put it in opposite orders, each by more than any stated margin, and it's otherwise too close to tell if one is within that margin. Signs are counted likewise. A percentage is null where the mean size is within the margin. Agreement between methods doesn't show that they're right.", "quantities": [{"quantity": "the barrier from the lowest earlier minimum on the surface to the saddle, in eV", "methods_and_checks": ["Plane-wave PAW DFT on slabs in the DFT code, with no zero-point terms. A learned potential proposed the structures, r²SCAN+rVV10 converged them, and any other method is a single point on those. This sort of step hasn't been checked against measurements. Where 17 saddles from the same search were set against experiments, mostly for small molecules on silicon and metals, r²SCAN+rVV10's energy from the gas was off by 0.38 eV on average (70% of their mean size), and too low in 16. In a related check of 14 measured bonds of H, O, Cl and I atoms to metals, r²SCAN+rVV10 overbound by a mean 12% (28% in the four with a halogen), where RPBE erred by 5%. RPBE has no dispersion term, so can put a state that dispersion binds, as it does a large adsorbed molecule, far too high. The methods' agreement is therefore also counted without it."], "members": [{"member": "CCl₄", "note": "A path with no barrier was found."}, {"member": "CF₄", "note": "Its own record lists a doubt.", "r²SCAN+rVV10": 1.52, "rev-vdW-DF2": 1.33, "RPBE": 1.34}, {"member": "CHF₃", "note": "Its own record lists a doubt. Its path leads to CHF₂ (near the surface, with no covalent bond to it) + F (on 1 Ru), in a form 1.98 eV above the lowest product found in r²SCAN+rVV10. The barrier to that one wasn't calculated.", "r²SCAN+rVV10": 1.45, "rev-vdW-DF2": 1.28, "RPBE": 1.2}, {"member": "CH₃Cl", "note": "No path was found."}, {"member": "CH₃F", "note": "No path was found."}, {"member": "ClF₃", "note": "A path with no barrier was found."}, {"member": "Cl₂", "note": "A path with no barrier was found."}, {"member": "HBr", "note": "A path with no barrier was found."}, {"member": "HCl", "note": "A path with no barrier was found."}, {"member": "HF", "note": "Its own record lists a doubt.", "r²SCAN+rVV10": 0.31, "rev-vdW-DF2": 0.26, "RPBE": 0.39}, {"member": "NF₃", "note": "A path with no barrier was found."}, {"member": "O₂", "note": "A path with no barrier was found."}, {"member": "O₃", "note": "A path with no barrier was found."}, {"member": "SF₆", "note": "Its own record lists a doubt. Its path leads to 2 F (each on 2 Ru) + SF₄ (on 1 Ru), in a form 1.78 eV above the lowest product found in r²SCAN+rVV10 (one with other fragments). The barrier to that one wasn't calculated.", "r²SCAN+rVV10": 0.14, "rev-vdW-DF2": -0.08, "RPBE": 0.05}, {"member": "XeF₂", "note": "A path with no barrier was found."}], "agreement": {"margin": 0.03, "all methods but RPBE": {"on_each_member's_sign": {"agree": 3, "disagree": 1}, "on_each_pair's_order": {"agree": 6, "disagree": 0}}, "all methods": {"on_each_member's_sign": {"agree": 3, "disagree": 1}, "on_each_pair's_order": {"agree": 6, "disagree": 0}}, "rev-vdW-DF2 against r²SCAN+rVV10": {"on_each_member's_sign": {"agree": 3, "disagree": 1}, "on_each_pair's_order": {"agree": 6, "disagree": 0}, "mean_difference": -0.157, "mean_absolute_difference_as_percent_of_the_mean_size": 18.4, "mean_absolute_difference_in_changes_between_members_as_percent_of_their_mean_size": 10.0}, "RPBE against r²SCAN+rVV10": {"on_each_member's_sign": {"agree": 4, "disagree": 0}, "on_each_pair's_order": {"agree": 6, "disagree": 0}, "mean_difference": -0.11, "mean_absolute_difference_as_percent_of_the_mean_size": 17.5, "mean_absolute_difference_in_changes_between_members_as_percent_of_their_mean_size": 20.5}}}, {"quantity": "the largest rise on the whole way from the reactants to the products, any desorption included, in eV", "methods_and_checks": ["Plane-wave PAW DFT on slabs in the DFT code, with no zero-point terms. A learned potential proposed the structures, r²SCAN+rVV10 converged them, and any other method is a single point on those. This sort of step hasn't been checked against measurements. Where 17 saddles from the same search were set against experiments, mostly for small molecules on silicon and metals, r²SCAN+rVV10's energy from the gas was off by 0.38 eV on average (70% of their mean size), and too low in 16. In a related check of 14 measured bonds of H, O, Cl and I atoms to metals, r²SCAN+rVV10 overbound by a mean 12% (28% in the four with a halogen), where RPBE erred by 5%. RPBE has no dispersion term, so can put a state that dispersion binds, as it does a large adsorbed molecule, far too high. The methods' agreement is therefore also counted without it."], "members": [{"member": "CCl₄", "note": "A path with no barrier was found. The rise from the adsorbed complex is unknown."}, {"member": "CF₄", "note": "Its own record lists a doubt.", "r²SCAN+rVV10": 1.52, "rev-vdW-DF2": 1.33, "RPBE": 1.56}, {"member": "CHF₃", "note": "Its own record lists a doubt. Its path leads to CHF₂ (near the surface, with no covalent bond to it) + F (on 1 Ru), in a form 1.98 eV above the lowest product found in r²SCAN+rVV10. The barrier to that one wasn't calculated.", "r²SCAN+rVV10": 1.45, "rev-vdW-DF2": 1.28, "RPBE": 1.45}, {"member": "CH₃Cl", "note": "No path was found."}, {"member": "CH₃F", "note": "No path was found."}, {"member": "ClF₃", "note": "No saddle was found. Its own record lists a doubt. Its path starts with one bond already parted, for which no saddle was located.", "r²SCAN+rVV10": 0.0}, {"member": "Cl₂", "note": "No saddle was found. Its own record lists a doubt.", "r²SCAN+rVV10": 0.0}, {"member": "HBr", "note": "No saddle was found. Its own record lists a doubt.", "r²SCAN+rVV10": 0.0}, {"member": "HCl", "note": "No saddle was found. Its own record lists a doubt.", "r²SCAN+rVV10": 0.0}, {"member": "HF", "note": "Its own record lists a doubt.", "r²SCAN+rVV10": 0.31, "rev-vdW-DF2": 0.26, "RPBE": 0.39}, {"member": "NF₃", "note": "No saddle was found. Its own record lists a doubt.", "r²SCAN+rVV10": 0.0}, {"member": "O₂", "note": "No saddle was found. Its own record lists a doubt.", "r²SCAN+rVV10": 0.0}, {"member": "O₃", "note": "No saddle was found. Its own record lists a doubt.", "r²SCAN+rVV10": 0.0}, {"member": "SF₆", "note": "Its own record lists a doubt. Its path leads to 2 F (each on 2 Ru) + SF₄ (on 1 Ru), in a form 1.78 eV above the lowest product found in r²SCAN+rVV10 (one with other fragments). The barrier to that one wasn't calculated.", "r²SCAN+rVV10": 0.14, "rev-vdW-DF2": 0.0, "RPBE": 0.31}, {"member": "XeF₂", "note": "No saddle was found. Its own record lists a doubt. Its path starts with one bond already parted, for which no saddle was located.", "r²SCAN+rVV10": 0.0}], "agreement": {"margin": 0.03, "all methods but RPBE": {"on_each_member's_sign": {"agree": 3, "disagree": 0, "too_close_to_tell": 1}, "on_each_pair's_order": {"agree": 6, "disagree": 0}}, "all methods": {"on_each_member's_sign": {"agree": 3, "disagree": 0, "too_close_to_tell": 1}, "on_each_pair's_order": {"agree": 6, "disagree": 0}}, "rev-vdW-DF2 against r²SCAN+rVV10": {"on_each_member's_sign": {"agree": 3, "disagree": 0, "too_close_to_tell": 1}, "on_each_pair's_order": {"agree": 6, "disagree": 0}, "mean_difference": -0.137, "mean_absolute_difference_as_percent_of_the_mean_size": 16.1, "mean_absolute_difference_in_changes_between_members_as_percent_of_their_mean_size": 8.5}, "RPBE against r²SCAN+rVV10": {"on_each_member's_sign": {"agree": 4, "disagree": 0}, "on_each_pair's_order": {"agree": 6, "disagree": 0}, "mean_difference": 0.0725, "mean_absolute_difference_as_percent_of_the_mean_size": 8.5, "mean_absolute_difference_in_changes_between_members_as_percent_of_their_mean_size": 10.4}}}, {"quantity": "the saddle's energy from the gas, in eV", "methods_and_checks": ["Plane-wave PAW DFT on slabs in the DFT code, with no zero-point terms. A learned potential proposed the structures, r²SCAN+rVV10 converged them, and any other method is a single point on those. This sort of step hasn't been checked against measurements. Where 17 saddles from the same search were set against experiments, mostly for small molecules on silicon and metals, r²SCAN+rVV10's energy from the gas was off by 0.38 eV on average (70% of their mean size), and too low in 16. In a related check of 14 measured bonds of H, O, Cl and I atoms to metals, r²SCAN+rVV10 overbound by a mean 12% (28% in the four with a halogen), where RPBE erred by 5%. RPBE has no dispersion term, so can put a state that dispersion binds, as it does a large adsorbed molecule, far too high. The methods' agreement is therefore also counted without it."], "members": [{"member": "CCl₄", "note": "A path with no barrier was found."}, {"member": "CF₄", "note": "Its own record lists a doubt.", "r²SCAN+rVV10": 1.24, "rev-vdW-DF2": 1.19, "RPBE": 1.56}, {"member": "CHF₃", "note": "Its own record lists a doubt. Its path leads to CHF₂ (near the surface, with no covalent bond to it) + F (on 1 Ru), in a form 1.98 eV above the lowest product found in r²SCAN+rVV10. The barrier to that one wasn't calculated.", "r²SCAN+rVV10": 1.04, "rev-vdW-DF2": 1.05, "RPBE": 1.45}, {"member": "CH₃Cl", "note": "No path was found."}, {"member": "CH₃F", "note": "No path was found."}, {"member": "ClF₃", "note": "A path with no barrier was found."}, {"member": "Cl₂", "note": "A path with no barrier was found."}, {"member": "HBr", "note": "A path with no barrier was found."}, {"member": "HCl", "note": "A path with no barrier was found."}, {"member": "HF", "note": "Its own record lists a doubt.", "r²SCAN+rVV10": -0.16, "rev-vdW-DF2": -0.09, "RPBE": 0.32}, {"member": "NF₃", "note": "A path with no barrier was found."}, {"member": "O₂", "note": "A path with no barrier was found."}, {"member": "O₃", "note": "A path with no barrier was found."}, {"member": "SF₆", "note": "Its own record lists a doubt. Its path leads to 2 F (each on 2 Ru) + SF₄ (on 1 Ru), in a form 1.78 eV above the lowest product found in r²SCAN+rVV10 (one with other fragments). The barrier to that one wasn't calculated.", "r²SCAN+rVV10": -0.2, "rev-vdW-DF2": -0.28, "RPBE": 0.31}, {"member": "XeF₂", "note": "A path with no barrier was found."}], "agreement": {"margin": 0.03, "all methods but RPBE": {"on_each_member's_sign": {"agree": 4, "disagree": 0}, "on_each_pair's_order": {"agree": 6, "disagree": 0}}, "all methods": {"on_each_member's_sign": {"agree": 2, "disagree": 2}, "on_each_pair's_order": {"agree": 5, "disagree": 0, "too_close_to_tell": 1}}, "rev-vdW-DF2 against r²SCAN+rVV10": {"on_each_member's_sign": {"agree": 4, "disagree": 0}, "on_each_pair's_order": {"agree": 6, "disagree": 0}, "mean_difference": -0.0125, "mean_absolute_difference_as_percent_of_the_mean_size": 8.0, "mean_absolute_difference_in_changes_between_members_as_percent_of_their_mean_size": 9.2}, "RPBE against r²SCAN+rVV10": {"on_each_member's_sign": {"agree": 2, "disagree": 2}, "on_each_pair's_order": {"agree": 5, "disagree": 0, "too_close_to_tell": 1}, "mean_difference": 0.43, "mean_absolute_difference_as_percent_of_the_mean_size": 65.2, "mean_absolute_difference_in_changes_between_members_as_percent_of_their_mean_size": 11.6}}}, {"quantity": "the adsorption energy, in eV", "methods_and_checks": ["Plane-wave PAW DFT on slabs in the DFT code, with no zero-point terms. A learned potential proposed the structures, r²SCAN+rVV10 converged them, and any other method is a single point on those. This sort of step hasn't been checked against measurements. Where 17 saddles from the same search were set against experiments, mostly for small molecules on silicon and metals, r²SCAN+rVV10's energy from the gas was off by 0.38 eV on average (70% of their mean size), and too low in 16. In a related check of 14 measured bonds of H, O, Cl and I atoms to metals, r²SCAN+rVV10 overbound by a mean 12% (28% in the four with a halogen), where RPBE erred by 5%. RPBE has no dispersion term, so can put a state that dispersion binds, as it does a large adsorbed molecule, far too high. The methods' agreement is therefore also counted without it."], "members": [{"member": "CCl₄", "note": "Its own record lists a doubt.", "r²SCAN+rVV10": -1.54, "rev-vdW-DF2": -1.37, "RPBE": -0.25}, {"member": "CF₄", "note": "Its own record lists a doubt.", "r²SCAN+rVV10": -0.28, "rev-vdW-DF2": -0.14, "RPBE": 0.22}, {"member": "CHF₃", "note": "Its own record lists a doubt.", "r²SCAN+rVV10": -0.41, "rev-vdW-DF2": -0.23, "RPBE": 0.24}, {"member": "CH₃Cl", "note": "Its own record lists a doubt.", "r²SCAN+rVV10": -0.93, "rev-vdW-DF2": -0.81, "RPBE": -0.17}, {"member": "CH₃F", "note": "Its own record lists a doubt.", "r²SCAN+rVV10": -0.51, "rev-vdW-DF2": -0.37, "RPBE": 0.08}, {"member": "HF", "note": "Its own record lists a doubt.", "r²SCAN+rVV10": -0.46, "rev-vdW-DF2": -0.35, "RPBE": -0.06}, {"member": "O₂", "note": "Its own record lists a doubt.", "r²SCAN+rVV10": -2.61, "rev-vdW-DF2": -2.8, "RPBE": -2.18}, {"member": "SF₆", "note": "Its own record lists a doubt.", "r²SCAN+rVV10": -0.34, "rev-vdW-DF2": -0.2, "RPBE": 0.26}], "agreement": {"margin": 0.03, "all methods but RPBE": {"on_each_member's_sign": {"agree": 8, "disagree": 0}, "on_each_pair's_order": {"agree": 26, "disagree": 0, "too_close_to_tell": 2}}, "all methods": {"on_each_member's_sign": {"agree": 4, "disagree": 4}, "on_each_pair's_order": {"agree": 24, "disagree": 2, "too_close_to_tell": 2}}, "rev-vdW-DF2 against r²SCAN+rVV10": {"on_each_member's_sign": {"agree": 8, "disagree": 0}, "on_each_pair's_order": {"agree": 26, "disagree": 0, "too_close_to_tell": 2}, "mean_difference": 0.101, "mean_absolute_difference_as_percent_of_the_mean_size": 16.8, "mean_absolute_difference_in_changes_between_members_as_percent_of_their_mean_size": 12.3}, "RPBE against r²SCAN+rVV10": {"on_each_member's_sign": {"agree": 4, "disagree": 4}, "on_each_pair's_order": {"agree": 24, "disagree": 2, "too_close_to_tell": 2}, "mean_difference": 0.652, "mean_absolute_difference_as_percent_of_the_mean_size": 73.7, "mean_absolute_difference_in_changes_between_members_as_percent_of_their_mean_size": 34.9}}}, {"quantity": "the reaction energy, in eV", "methods_and_checks": ["Plane-wave PAW DFT on slabs in the DFT code, with no zero-point terms. A learned potential proposed the structures, r²SCAN+rVV10 converged them, and any other method is a single point on those. This sort of step hasn't been checked against measurements. Where 17 saddles from the same search were set against experiments, mostly for small molecules on silicon and metals, r²SCAN+rVV10's energy from the gas was off by 0.38 eV on average (70% of their mean size), and too low in 16. In a related check of 14 measured bonds of H, O, Cl and I atoms to metals, r²SCAN+rVV10 overbound by a mean 12% (28% in the four with a halogen), where RPBE erred by 5%. RPBE has no dispersion term, so can put a state that dispersion binds, as it does a large adsorbed molecule, far too high. The methods' agreement is therefore also counted without it. A member's note names its product. In a plain one just one of the gas's bonds has parted, no halogen has taken the site of one of the surface's anions, and no two of those have bonded. A product that has reacted further can lie far lower, and so doesn't compare with plain ones."], "members": [{"member": "CCl₄", "note": "Its own record lists a doubt. The value isn't for a plain product, since three of the gas's bonds have parted. Its path ends as CCl (on 3 Ru) + 3 Cl (each on 2 Ru). The lowest product found with just one bond parted gives -2.71 eV in r²SCAN+rVV10, but has a poor site or pose, and from a better one its fragments parted further as DFT relaxed them. DFT also met a product that has parted less than the one given, CCl₂ + 2 Cl, for a reaction energy of -6.16 eV in r²SCAN+rVV10.", "r²SCAN+rVV10": -8.61, "rev-vdW-DF2": -7.99, "RPBE": -6.42}, {"member": "CF₄", "note": "Its own record lists a doubt. Its path ends as CF₃ (on 2 Ru) + F (on 1 Ru). It's to the lowest product found, which is at another bond or site than the path. The path's own is -1.24 eV in r²SCAN+rVV10. The lowest product found with no other bond of the gas parted is CF₃ (on 2 Ru) + F (on 2 Ru).", "r²SCAN+rVV10": -1.4, "rev-vdW-DF2": -1.27, "RPBE": -0.55}, {"member": "CHF₃", "note": "Its own record lists a doubt. Its path ends as CHF₂ (near the surface, with no covalent bond to it) + F (on 1 Ru). It's to the lowest product found, which is at another bond or site than the path. The path's own is +0.67 eV in r²SCAN+rVV10. The lowest product found with no other bond of the gas parted is CHF₂ (on 2 Ru) + F (on 2 Ru).", "r²SCAN+rVV10": -1.31, "rev-vdW-DF2": -1.15, "RPBE": -0.45}, {"member": "CH₃Cl", "note": "Its own record lists a doubt. It ends as CH₃ (on 2 Ru) + Cl (on 2 Ru).", "r²SCAN+rVV10": -2.91, "rev-vdW-DF2": -2.69, "RPBE": -1.84}, {"member": "CH₃F", "note": "Its own record lists a doubt. It ends as CH₃ (on 2 Ru) + F (on 2 Ru).", "r²SCAN+rVV10": -2.06, "rev-vdW-DF2": -1.83, "RPBE": -1.17}, {"member": "ClF₃", "note": "Its own record lists a doubt. The value isn't for a plain product, since three of the gas's bonds have parted. A separate search gave no usable product with just one of the gas's bonds parted. Its path ends as Cl (on 2 Ru) + F (on 1 Ru) + 2 F (each on 2 Ru). It's to the lowest product found, which is at another bond or site than the path. The path's own is -10.49 eV in r²SCAN+rVV10. The lowest product found with the same fragments as the path's end is Cl (on 2 Ru) + 3 F (each on 2 Ru).", "r²SCAN+rVV10": -11.13, "rev-vdW-DF2": -10.3, "RPBE": -9.33}, {"member": "Cl₂", "note": "Its own record lists a doubt. Its path ends as 2 Cl (each on 2 Ru).", "r²SCAN+rVV10": -5.65, "rev-vdW-DF2": -5.26, "RPBE": -4.43}, {"member": "HBr", "note": "Its own record lists a doubt. Its path ends as Br (on 2 Ru) + H (on 3 Ru). It's to the lowest product found, which is at another bond or site than the path. The path's own is -2.69 eV in r²SCAN+rVV10. The lowest product found is another form of Br (on 2 Ru) + H (on 3 Ru).", "r²SCAN+rVV10": -2.81, "rev-vdW-DF2": -2.62, "RPBE": -1.99}, {"member": "HCl", "note": "Its own record lists a doubt. Its path ends as Cl (on 2 Ru) + H (on 3 Ru). It's to the lowest product found, which is at another bond or site than the path. The path's own is -2.38 eV in r²SCAN+rVV10. The lowest product found is another form of Cl (on 2 Ru) + H (on 3 Ru).", "r²SCAN+rVV10": -2.5, "rev-vdW-DF2": -2.32, "RPBE": -1.72}, {"member": "HF", "note": "Its own record lists a doubt. Its path ends as F (on 1 Ru) + H (on 3 Ru). It's to the lowest product found, which is at another bond or site than the path. The path's own is -1.13 eV in r²SCAN+rVV10. The lowest product found is F (on 2 Ru) + H (on 3 Ru).", "r²SCAN+rVV10": -1.39, "rev-vdW-DF2": -1.21, "RPBE": -0.78}, {"member": "NF₃", "note": "Its own record lists a doubt. Its path ends as F (on 1 Ru) + NF₂ (on 1 Ru). It's to the lowest product found, which is at another bond or site than the path. The path's own is -3.21 eV in r²SCAN+rVV10. The lowest product found with no other bond of the gas parted is F (on 2 Ru) + NF₂ (on 2 Ru).", "r²SCAN+rVV10": -4.06, "rev-vdW-DF2": -3.86, "RPBE": -3.07}, {"member": "O₂", "note": "Its own record lists a doubt. Its path ends as 2 O (each on 2 Ru). It's to the lowest product found, which is at another bond or site than the path. The path's own is -5.57 eV in r²SCAN+rVV10. r²SCAN+rVV10 chose that product, and in RPBE the record's other one is lower. The lowest product found is 2 O (each on 3 Ru).", "r²SCAN+rVV10": -5.83, "rev-vdW-DF2": -5.76, "RPBE": -4.78}, {"member": "O₃", "note": "Its own record lists a doubt. Its path ends as O (on 2 Ru) + O₂ (on 2 Ru). It's to the lowest product found, which is at another bond or site than the path. The path's own is -7.12 eV in r²SCAN+rVV10. The lowest product found with no other bond of the gas parted is O (on 3 Ru) + O₂ (on 2 Ru). At another site the product's fragments didn't hold, but parted further as DFT relaxed them, for a reaction energy of -9.80 eV in r²SCAN+rVV10.", "r²SCAN+rVV10": -7.28, "rev-vdW-DF2": -6.91, "RPBE": -5.94}, {"member": "SF₆", "note": "Its own record lists a doubt. The value isn't for a plain product, since three of the gas's bonds have parted. A separate search gave no usable product with just one of the gas's bonds parted. Its path ends as 2 F (each on 2 Ru) + SF₄ (on 1 Ru), where S65–F67 is stretched by over a fifth, where the SF₄ is held only through its F, with no bond from its S to the surface. It's to the lowest product found, which has other fragments than the path's end. The path's own is -3.28 eV in r²SCAN+rVV10. The lowest product found in which three of the gas's bonds have parted is 3 F (each on 2 Ru) + SF₃ (on 1 Ru). DFT also met a lower product, in which more of the gas's bonds have parted, for a reaction energy of -6.05 eV in r²SCAN+rVV10.", "r²SCAN+rVV10": -5.06, "rev-vdW-DF2": -4.99, "RPBE": -4.16}, {"member": "XeF₂", "note": "Its own record lists a doubt. Its path ends as F (on 1 Ru) + XeF (on 2 Ru). It's to the lowest product found, which is at another bond or site than the path. The path's own is -3.04 eV in r²SCAN+rVV10. The lowest product found with no other bond of the gas parted is F (on 2 Ru) + XeF (on 2 Ru). At another site the product's fragments didn't hold, but parted further as DFT relaxed them, for a reaction energy of -6.16 eV in r²SCAN+rVV10.", "r²SCAN+rVV10": -3.2, "rev-vdW-DF2": -2.91, "RPBE": -2.24}], "agreement": {"margin": 0.03, "all methods but RPBE": {"on_each_member's_sign": {"agree": 15, "disagree": 0}, "on_each_pair's_order": {"agree": 104, "disagree": 0, "too_close_to_tell": 1}}, "all methods": {"on_each_member's_sign": {"agree": 15, "disagree": 0}, "on_each_pair's_order": {"agree": 103, "disagree": 2}}, "rev-vdW-DF2 against r²SCAN+rVV10": {"on_each_member's_sign": {"agree": 15, "disagree": 0}, "on_each_pair's_order": {"agree": 104, "disagree": 0, "too_close_to_tell": 1}, "mean_difference": 0.275, "mean_absolute_difference_as_percent_of_the_mean_size": 6.3, "mean_absolute_difference_in_changes_between_members_as_percent_of_their_mean_size": 6.5}, "RPBE against r²SCAN+rVV10": {"on_each_member's_sign": {"agree": 15, "disagree": 0}, "on_each_pair's_order": {"agree": 103, "disagree": 1, "too_close_to_tell": 1}, "mean_difference": 1.09, "mean_absolute_difference_as_percent_of_the_mean_size": 25.0, "mean_absolute_difference_in_changes_between_members_as_percent_of_their_mean_size": 13.0}}}]}